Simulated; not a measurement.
{"formula": "Tl3PS4", "space_group": "Pnma", "property": "relaxed structure and ground state", "method": {"name": "r²SCAN+rVV10", "program": "dft", "spin_orbit_shift_from": {"band gap": "r²SCAN+rVV10+SOC", "formation energy": "r²SCAN+rVV10+SOC"}, "in_general": "The crystal is relaxed with density functional theory in a plane-wave PAW code, using r²SCAN+rVV10, with spin. That is r²SCAN, a meta-GGA functional, with the nonlocal rVV10 term for dispersion forces. DFT starts from a learned potential's guess (PET-MAD or PET-OMat) where that lies near the starting structure, and from the starting structure too where the guess goes far. A few collinear magnetic orders are tried wherever a moment survives, and the relaxation keeps the starting symmetry unless such an order lowers it. All this is at 0 K, for perfectly ordered crystals, without zero-point energy, spin–orbit coupling or a Hubbard U."}, "caution": "Some of these results are doubtful; see the notes after them.", "structure": {"cell": {"a": 8.758, "b": 10.754, "c": 8.992}, "sites": [["Tl", "4c", 0.1172, 0.25, 0.1114], ["Tl", "8d", 0.0571, 0.5474, 0.3029], ["P", "4c", 0.2222, 0.25, 0.5284], ["S", "4c", 0.0068, 0.25, 0.4396], ["S", "4c", 0.2003, 0.25, 0.7576], ["S", "8d", 0.161, 0.5939, 0.9659]], "relaxed_in": "r²SCAN+rVV10", "starting_structure": "a measured one from the Crystallography Open Database", "before_relaxation": {"space_group": "Pnma", "cell": {"a": 8.733, "b": 10.849, "c": 8.959}, "sites": [["Tl", "4c", 0.1219, 0.25, 0.1115], ["Tl", "8d", 0.0551, 0.5488, 0.3029], ["P", "4c", 0.224, 0.25, 0.527], ["S", "4c", 0.011, 0.25, 0.438], ["S", "4c", 0.202, 0.25, 0.755], ["S", "8d", 0.16, 0.5964, 0.965]]}}, "values": {"volume_Å3_per_atom": 26.47, "density_g_per_cm3": 6.06, "formation_energy_eV_per_atom": -0.512, "cohesive_energy_eV_per_atom": 3.38, "band_gap_eV": 2.2, "least_direct_gap_eV": 2.2, "formation_energy_with_spin_orbit_eV_per_atom": -0.456, "band_gap_with_spin_orbit_eV": 2.03, "magnetic_order": "none"}, "measured": ["Measured at an unlisted temperature: a = 8.733 Å, b = 10.849 Å and c = 8.959 Å (Bulletin de la Societe Chimique de France, page 429, 1981; COD 1530880). The relaxed volume is 0.2% smaller. In the measured cell, the relaxed fractional coordinates put every atom within 0.05 Å of its measured place."], "notes_on_the_results": {"notes": ["Relaxed Tl₃PS₄: space group Pnma, 32 atoms in the primitive cell, 26.47 Å³ per atom, 6.06 g/cm³", "Neighbours: Tl1 has 5 S at 3.04 to 3.44 Å and 2 Tl at 3.67 Å [2 more S at 3.94 Å]. Tl2 has 7 S at 3.07 to 3.45 Å and 1 Tl at 3.67 Å [1 more S at 4.08 Å]. P has 4 S (2 at 2.04, 1 at 2.05 and 1 at 2.07 Å). S1 has 1 P at 2.05 Å and 6 Tl at 3.11 to 3.45 Å. S2 has 1 P at 2.07 Å and 5 Tl (2 at 3.07, 2 at 3.18 and 1 at 3.26 Å). S3 has 1 P at 2.04 Å and 4 Tl at 3.04 to 3.44 Å. The shortest Tl–P distance is 3.61 Å.", "Formation energy: −0.512 eV per atom, from hcp Tl (space group P6_3/mmc), black P (space group Cmce; measured enthalpies usually start from red P or else from white P, which lies higher) and orthorhombic S₈ (space group Fddd).", "Magnetism: no moments survive from a start with parallel spins.", "Band gap (r²SCAN+rVV10): 2.20 eV, direct, at a point near k = (0, 0, 0.17). The conduction bands are as low at a point near k = (0, 0.22, 0), to within 0.01 eV. Here k is in the reciprocal axes of the conventional cell.", "Band gap in r²SCAN+rVV10, with spin–orbit coupling: 2.03 eV, against 2.20 eV without it. The edges weren't searched for, so the gap with it may be narrower. With it the gap is direct, or nearly so.", "In r²SCAN+rVV10 the coupling raises the formation energy by 0.056 eV per atom, to −0.456."], "on_the_method": {"caveats": ["The edges weren't searched for, so the gap with spin–orbit coupling may be narrower. With it the gap is direct, or nearly so."]}}, "run_times": {"this_calculation": ["The learned potential PET-MAD, first guess at the structure, which DFT may not use (32 atoms): 10 s on 4 vCPUs (Intel Xeon).", "r²SCAN+rVV10 single point (32 atoms, 3×3×3 k-mesh, spin-polarised): 24 s on 16 vCPUs (Intel Xeon).", "r²SCAN+rVV10 single point (32 atoms, 8 k-points): 14 s on 4 vCPUs (AMD EPYC).", "r²SCAN+rVV10 relaxation, 2 runs (32 atoms): 21 s (3×3×3 k-mesh, 9 steps) and 25 s (54 k-points, 2 steps) on 16 vCPUs (AMD EPYC).", "r²SCAN+rVV10 single point with band energies, 2 runs (32 atoms, 3×3×3 k-mesh): 21 s (bands at 17 k-points) and 61 s (bands at 48 k-points) on 16 vCPUs (Intel Xeon).", "r²SCAN+rVV10+SOC single point with band energies (32 atoms, 8 k-points, bands at 14 k-points): 49 s on 16 vCPUs (Intel Xeon).", "Together these used 55 vCPU-minutes."]}}